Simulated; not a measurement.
{"series": "Responses to fields and strains: Hf0.5Zr0.5O2 with 2 Mg on cation sites and 2 anion vacancies, in a cell of 32 formula units, as a (001) film", "what_changes": "the strain", "about": "These values are gathered from the members' own records, and the series may have further members that aren't given here. A pair of members is compared in the methods that have both. The methods disagree on it if two put it in opposite orders, each by more than any stated margin, and it's otherwise too close to tell if one is within that margin. Signs are counted likewise. A percentage is null where the mean size is within the margin. Agreement between methods doesn't show that they're right.", "quantities": [{"quantity": "the polar phase's static permittivity normal to the film", "methods_and_checks": ["DFT, for one domain at 0 K, from structures that the learned potential PET-MAD proposed. Each functional has its own relaxations. Against measurements, the static permittivity of stress-free cells in r²SCAN+rVV10 had errors of −31 to +145% (8 values) in HfO2 and its alloys and −11 to +27% (6 values) in ZrO2 and its alloys."], "members": [{"member": "-2%", "r²SCAN+rVV10": 28.6, "r²SCAN": 27.9, "PBEsol": 29.1, "LDA": 33.2}, {"member": "0%", "r²SCAN+rVV10": 26.3, "r²SCAN": 26.4, "PBEsol": 26.9, "LDA": 26.9}, {"member": "2%", "r²SCAN+rVV10": 27.0, "r²SCAN": 28.1, "PBEsol": 27.8, "LDA": 25.9}], "agreement": {"margin": 0.3, "all methods": {"on_each_member's_sign": {"agree": 3, "disagree": 0}, "on_each_pair's_order": {"agree": 1, "disagree": 1, "too_close_to_tell": 1}}, "r²SCAN against r²SCAN+rVV10": {"on_each_member's_sign": {"agree": 3, "disagree": 0}, "on_each_pair's_order": {"agree": 2, "disagree": 0, "too_close_to_tell": 1}, "mean_difference": 0.167, "mean_absolute_difference_as_percent_of_the_mean_size": 2.3, "mean_absolute_difference_in_changes_between_members_as_percent_of_their_mean_size": 78.3}, "PBEsol against r²SCAN+rVV10": {"on_each_member's_sign": {"agree": 3, "disagree": 0}, "on_each_pair's_order": {"agree": 3, "disagree": 0}, "mean_difference": 0.633, "mean_absolute_difference_as_percent_of_the_mean_size": 2.3, "mean_absolute_difference_in_changes_between_members_as_percent_of_their_mean_size": 13.0}, "LDA against r²SCAN+rVV10": {"on_each_member's_sign": {"agree": 3, "disagree": 0}, "on_each_pair's_order": {"agree": 2, "disagree": 1}, "mean_difference": 1.37, "mean_absolute_difference_as_percent_of_the_mean_size": 7.7, "mean_absolute_difference_in_changes_between_members_as_percent_of_their_mean_size": 247.8}}}, {"quantity": "the polar phase's e33, in C/m²", "methods_and_checks": ["DFT, for one domain at 0 K, from structures that the learned potential PET-MAD proposed. Each functional has its own relaxations. Signs are for an axis along the polarisation, as counted from the fluorite structure. This quantity wasn't checked against measurements in HfO2 or ZrO2."], "members": [{"member": "-2%", "r²SCAN": 0.17, "PBEsol": 0.12, "LDA": 0.36}, {"member": "0%", "r²SCAN": -0.67, "LDA": -0.76}, {"member": "2%", "r²SCAN": -1.39, "PBEsol": -1.38, "LDA": -1.45}]}, {"quantity": "the polar phase's d33 with its plane clamped, in pm/V", "methods_and_checks": ["DFT, for one domain at 0 K, from structures that the learned potential PET-MAD proposed. Each functional has its own relaxations. Signs are for an axis along the polarisation, as counted from the fluorite structure. This quantity wasn't checked against measurements in HfO2 or ZrO2."], "members": [{"member": "-2%", "r²SCAN": 0.5, "PBEsol": 0.39, "LDA": 1.04}, {"member": "0%", "r²SCAN": -1.69, "PBEsol": -1.93, "LDA": -1.87}, {"member": "2%", "r²SCAN": -3.91, "PBEsol": -4.02, "LDA": -4.05}]}, {"quantity": "the monoclinic phase's static permittivity normal to the film, with its long axis (when stress-free) along the film's normal and its twofold axis in the film's plane", "methods_and_checks": ["DFT, for one domain at 0 K, from structures that the learned potential PET-MAD proposed. Each functional has its own relaxations. Against measurements, the static permittivity of stress-free cells in r²SCAN+rVV10 had errors of −31 to +145% (8 values) in HfO2 and its alloys and −11 to +27% (6 values) in ZrO2 and its alloys."], "members": [{"member": "-2%", "r²SCAN+rVV10": 15.4, "r²SCAN": 15.5, "PBEsol": 15.8, "LDA": 15.3}, {"member": "0%", "r²SCAN+rVV10": 15.3, "r²SCAN": 15.7, "PBEsol": 16.0, "LDA": 15.1}], "agreement": {"margin": 0.2, "all methods": {"on_each_member's_sign": {"agree": 2, "disagree": 0}, "on_each_pair's_order": {"agree": 0, "disagree": 0, "too_close_to_tell": 1}}, "r²SCAN against r²SCAN+rVV10": {"on_each_member's_sign": {"agree": 2, "disagree": 0}, "on_each_pair's_order": {"agree": 0, "disagree": 0, "too_close_to_tell": 1}, "mean_difference": 0.25, "mean_absolute_difference_as_percent_of_the_mean_size": 1.6, "mean_absolute_difference_in_changes_between_members_as_percent_of_their_mean_size": null}, "PBEsol against r²SCAN+rVV10": {"on_each_member's_sign": {"agree": 2, "disagree": 0}, "on_each_pair's_order": {"agree": 0, "disagree": 0, "too_close_to_tell": 1}, "mean_difference": 0.55, "mean_absolute_difference_as_percent_of_the_mean_size": 3.6, "mean_absolute_difference_in_changes_between_members_as_percent_of_their_mean_size": null}, "LDA against r²SCAN+rVV10": {"on_each_member's_sign": {"agree": 2, "disagree": 0}, "on_each_pair's_order": {"agree": 0, "disagree": 0, "too_close_to_tell": 1}, "mean_difference": -0.15, "mean_absolute_difference_as_percent_of_the_mean_size": 1.0, "mean_absolute_difference_in_changes_between_members_as_percent_of_their_mean_size": null}}}, {"quantity": "the tetragonal phase's static permittivity normal to the film, with its fourfold axis in the film's plane", "methods_and_checks": ["DFT, for one domain at 0 K, from structures that the learned potential PET-MAD proposed. Each functional has its own relaxations. Against measurements, the static permittivity of stress-free cells in r²SCAN+rVV10 had errors of −31 to +145% (8 values) in HfO2 and its alloys and −11 to +27% (6 values) in ZrO2 and its alloys."], "members": [{"member": "0%", "note": "In every method the tetragonal cell has distorted with the cell's own period, and only 53 to 71% of the Hf and Zr that could have eight bonds keep them. That can halve its permittivity.", "r²SCAN+rVV10": 40.3, "r²SCAN": 36.7, "PBEsol": 41.8, "LDA": 37.1}, {"member": "2%", "note": "In every method the tetragonal cell has distorted with the cell's own period, and only 44 to 49% of the Hf and Zr that could have eight bonds keep them. That can halve its permittivity.", "r²SCAN+rVV10": 40.9, "LDA": 35.3}], "agreement": {"margin": 0.4, "all methods": {"on_each_member's_sign": {"agree": 2, "disagree": 0}, "on_each_pair's_order": {"agree": 0, "disagree": 1}}, "LDA against r²SCAN+rVV10": {"on_each_member's_sign": {"agree": 2, "disagree": 0}, "on_each_pair's_order": {"agree": 0, "disagree": 1}, "mean_difference": -4.4, "mean_absolute_difference_as_percent_of_the_mean_size": 10.8, "mean_absolute_difference_in_changes_between_members_as_percent_of_their_mean_size": 400.0}}}]}